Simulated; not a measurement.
{"formula": "LiBr", "space_group": "Fm-3m", "property": "the gap in a hybrid whose exact exchange follows the crystal's screening at every distance", "method": {"name": "a range-separated dielectric-dependent hybrid, starting from the crystal as relaxed in r²SCAN", "program": "dft", "run_in": "DD-RSH-CAM with spin–orbit coupling", "in_general": "DD-RSH-CAM (Chen et al., 2018, Phys. Rev. Materials 2, 073803) has full exact exchange at short range, and at long range a share 1/ε∞, by r²SCAN. Elements beyond Ni bring spin–orbit coupling, except beside some lanthanides. Zero-point motion is omitted. On 37 semiconductors without O or Cu, at measured cells, its mean error was 0.16 eV, and plain HSE06's 0.22. Many oxides' gaps are 0.5 to 1 eV too wide. The DFT code gives the permittivity, the screening and the levels. Our own scripts fit the range, and find the band edges, taking levels between the k-mesh's points from a like hybrid of shorter range."}, "notes": ["The DFT code calculated the crystal as relaxed in r²SCAN, with no atom moved, and made its orbitals self-consistent in the dielectric-dependent hybrid DD-RSH-CAM. Here its share of exact exchange falls from 100% at short range to 31.1% at long range, and the rest is PBE's. The share is half way down when two electrons are 0.40 Å apart.", "The share at long range is the inverse of the electronic permittivity, which by perturbation theory in r²SCAN is 3.21."], "structure": {"cell": {"a": 5.481}, "sites": [["Li", "4a", 0, 0, 0], ["Br", "4b", 0.5, 0.5, 0.5]], "relaxed_in": "r²SCAN", "starting_structure": "a measured one from the Crystallography Open Database"}, "values": {"band_gap_by_DD-RSH-CAM_in_eV": 7.61, "excess_of_the_least_direct_gap_over_the_band_gap_by_DD-RSH-CAM_in_eV": 0, "electronic_permittivity_by_r²SCAN": 3.21, "inverse_range_of_the_screening_in_Å⁻¹": 1.2}, "notes_on_the_results": {"notes": ["The inverse range, μ = 1.20 Å⁻¹, is fitted to the screening, as calculated at 168 wavevectors in the random-phase approximation on r²SCAN's bands.", "Band gap in DD-RSH-CAM, with spin–orbit coupling: 7.61 eV, direct, at Γ. Without the coupling the band gap is 7.80 eV."]}, "run_times": {"this_calculation": ["r²SCAN DFPT permittivity and Born charges with their ground state (2 atoms, 6×6×6 k-mesh, 6×6×6 k-mesh for the field's response in a reduced basis): 13 s on 4 vCPUs (Intel Xeon).", "RPA@r²SCAN dielectric matrix at one q-point with its ground state (2 atoms, 2×2×2 k-mesh, 369 empty bands, 150 eV screening cutoff): 2 s on 4 vCPUs (Intel Xeon).", "DD-RSH-CAM single point (2 atoms, 5×5×5 k-mesh): 3 s on 16 vCPUs (Intel Xeon).", "DD-RSH-CAM's screened stand-in single point with band energies (2 atoms, 5×5×5 k-mesh, bands at 2 k-points): 3 s on 16 vCPUs (AMD EPYC).", "r²SCAN+SOC single point with band energies (2 atoms, 5×5×5 k-mesh, with a search for the band edges over many further k-points): 2 s on 4 vCPUs (Intel Xeon).", "DD-RSH-CAM+SOC single point (2 atoms, 5×5×5 k-mesh): 6 s on 16 vCPUs (Intel Xeon).", "DD-RSH-CAM's screened stand-in+SOC single point with band energies (2 atoms, 5×5×5 k-mesh, bands at 1 k-point): 7 s on 16 vCPUs (Intel Xeon).", "Together these used 6.2 vCPU-minutes."]}}